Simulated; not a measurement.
{"formula": "Ca6RhAg2", "space_group": "P-62m", "property": "electron–phonon coupling and superconductivity", "method": {"name": "Harmonic phonons and their coupling to the electrons by linear response in r²SCAN, without spin–orbit coupling, and then the isotropic Eliashberg equations, with an assumed μ* of 0.13, the conventional value (arXiv:cond-mat/9604124), which we take at the phonons' root mean square energy", "program": "dft", "known_error": "In our tests on 39 superconductors it gave 0.3 to 5.5 times the measured transition temperature, and typically 1.3 times, on 20 its λ was typically 1.5 times the value inferred from experiment, and a few metals that hardly superconduct, or don't, got transitions of up to 12 K."}, "notes": ["The mesh of phonons stands for a supercell 13 Å wide. The electrons' smearing of 0.4 eV, with which the phonons were calculated, can hide a weak charge-density wave. For the sums over the Fermi surface, the phonons and their coupling were interpolated onto a much denser mesh.", "With an eighth of the points on the mesh for the Fermi surface, λ comes out within 1%. The full mesh's density of states is within 3% of the converged one. The phonons' own mesh wasn't refined. At q = (0, 0, 0.5) and q = (0.5, 0, 0.5) in the reciprocal axes of the cell that is given, where a distortion would double the primitive cell, the phonons are merely interpolated, so an instability there could be missed.", "A transition temperature of zero means that none was found down to 0.1 K."], "structure": {"cell": {"a": 8.253, "c": 4.335}, "sites": [["Ca", "3f", 0.4025, 0, 0], ["Ca", "3g", 0.7576, 0, 0.5], ["Rh", "1a", 0, 0, 0], ["Ag", "2d", "1/3", "2/3", 0.5]], "relaxed_in": "r²SCAN", "starting_structure": "a guess, made by putting other elements into another crystal's structure, and relaxing or resizing it with learned potentials"}, "values": {"electron_phonon_coupling_lambda": 0.15, "lambda_by_the_element_that_moves": {"Ca": 0.07, "Rh": 0.02, "Ag": 0.05}, "three_lowest_branches_share_of_lambda_percent": 33, "most_strongly_coupled_share_of_the_zone_that_gives_half_of_lambda_percent": 35, "superconducting_temperature_K": 0.0, "superconducting_temperature_at_other_mu_star_K": {"0.10": 0, "0.16": 0}, "superconducting_temperature_anisotropic_K": 0.0, "sommerfeld_coefficient_with_phonon_enhancement_mJ_per_K2_per_mol_of_formula_units": 10, "states_of_both_spins_at_fermi_level_per_eV_per_atom": 0.43, "plasma_energy_eV": 2.6, "root_mean_square_fermi_speed_1e6_m_per_s": 0.42, "coupling_weighted_logarithmic_mean_phonon_energy_meV": 9.0, "coupling_weighted_root_mean_square_phonon_energy_meV": 12, "lambda_times_mean_square_phonon_energy_meV2": 24, "phonon_energy_below_which_half_of_lambda_lies_meV": 8.4, "highest_phonon_energy_meV": 29}, "ground_state": {"method": "r²SCAN", "program": "dft", "energy_above_hull_meV_per_atom": 0, "magnetic_order": "none"}, "run_times": {"this_property": ["r²SCAN single point, 2 runs (9 atoms): 15 s (54 k-points) and 41 s (432 k-points) on 4 vCPUs (Intel Xeon).", "r²SCAN relaxation (9 atoms, 225 k-points, 2 steps): 4 s on 16 vCPUs (AMD EPYC).", "r²SCAN DFPT electron–phonon coupling with its ground state, Boltzmann resistivity and Eliashberg equations (9 atoms, 324 k-points, 12-point q-mesh, 6,144-point fine k- and q-mesh): 11 min on 60 vCPUs (Intel Xeon).", "Together these used 11 vCPU-hours."]}}